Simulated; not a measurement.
{"property": "core-level binding energies and their shifts (XPS)", "surface": "Ir(111), with a quarter layer of O in fcc hollows (2×2)", "species": "Si(OEt)4 (tetraethoxysilane), after a reaction on the surface. It is split into C6H15O3Si (bonded to the surface's Ir and O) and C2H5O (bonded to the surface's Ir). Within the adsorbate 1 Si–O bond opened. Within the slab 3 Ir–O bonds opened and 1 Ir–O bond formed.", "structure_from": "r²SCAN+rVV10 in our DFT code relaxed it, after a search with a learned potential. That search was for the whole adsorbate and met this product on the way, so other products may lie lower, and the barrier to it wasn't calculated. In that functional it lies at -1.68 eV from the clean slab and the free adsorbate.", "series": ["Core levels of the products of the adsorption of the compounds SiX4 on Ir(111), with a quarter layer of O in fcc hollows (2×2), changing the ligands", "Core levels of the products of the adsorption of Si(OEt)4 on metals with adsorbed O, changing the metal, with its usual cover of O"], "slab": "The slab was cut from the bulk crystal, with 4 atomic layers. The lowest 2 are held at the bulk's places. Here its cell has 64 Ir, 8 O, Si, 8 C and 20 H in all, on 1.02 nm², which makes 0.98 of the added species per nm².", "definition": "A binding energy is the energy that takes one electron out of that atom's core shell, with the other electrons relaxed and the nuclei held, as in the main line of an X-ray photoelectron spectrum (XPS). It counts from the Fermi level. For a shift from a gas, the clean face's work function is added. A shift is this line less the other, so that a positive one is a higher binding energy. Its initial-state part is the change in the depth of the shell's Kohn–Sham level without a hole, and its final-state part is the rest, which is negative where the hole is better screened. Satellites, multiplets and vibrations are left out.", "method": "Plane-wave PAW DFT in VASP 6.6.1, in r²SCAN, RPBE and PBEsol, all on that one structure, with a cutoff of 450 eV, real-space projectors, Gaussian smearing of 0.15 eV, a shifted 3×3 mesh, and the Coulomb kernel cut off across the vacuum. The PAW files are Ir, O, Si_GW, C and H. Each energy is the difference of two self-consistent total energies, with and without the hole (ΔSCF). The hole is spherical and has no spin, and the rest of the core is frozen. The runs have no spin. The electron goes to the Fermi level. Our own classical correction, for a charge and its mirror image with the calculated dipole, takes out the repulsion of the hole's periodic images. Charges are Bader's, from critic2, and count the hole's own. They're only a rough guide to a shift, since a hole makes its atom's basin swell, and the border between two atoms of one element moves easily. So a species' gain of Bader electrons overstates what the hole draws from the slab, most of all where its atom is bonded to the surface. A bond here is a distance within about 0.4 Å of the sum of two covalent radii. For H that is 0.3 Å, so a line's fragment may be named without an H that bridges to the surface.", "scale": "The calculation gives only differences, so each functional is made to match one measured line of each element, which no shift depends on: Si 2p3/2 at 107.1 eV in SiH4 gas (our estimate from the 107.3 eV that Ozaki et al., 2016 give for Si 2p, which we take for the doublet's centre); O 1s at 539.9 eV in H2O gas (as given by Ozaki et al., 2016); C 1s at 290.84 eV in CH4 gas (as given by Wang and Chong, 2025); Ir 4f7/2 at 60.8 eV from the Fermi level in iridium (as given by the X-Ray Data Booklet).", "known_errors": "Our lab check was on faces of metals, clean and with atoms or small molecules. r²SCAN missed 19 measured shifts of the substrate's own top atoms by 0.07 eV on average, or 20% of their mean size (RPBE by 0.06 eV and PBEsol by 0.06 eV), and by 0.1 at most, and had the right sign in 15 of the 15 of 0.2 eV or more. It missed 34 binding energies by 0.20 eV on average, or 0.05% (RPBE by 0.26 eV and PBEsol by 0.27 eV), and by 0.7 at most. In a change of those from one species or surface to another it missed by 0.29 eV, or 23% of the changes' mean size. That met our own marks. It had no case like this one, with such a species on this sort of substrate, so these values' errors may be larger. On the molecules by which we chose the PAW files, r²SCAN's shifts differed on average from those of all-electron PySCF, whose whole core relaxes, by 0.18 eV for Si (7%; 6 molecules; 0.11 eV in the final-state part alone), 0.03 eV for O (2%; 8 molecules; 0.05 eV in the final-state part alone) and 0.05 eV for C (1%; 10 molecules; 0.03 eV in the final-state part alone). No all-electron calculation has tested the frozen core of Ir. In tests on Al, Cu or Ru, a line moved by 0.02 eV on average and 0.07 at most with the holes twice as far apart, at the same coverage (6 holes, in PBEsol); by 0.01 eV on average and 0.02 at most with a finer k-mesh (6 holes, in PBEsol); by 0.04 eV on average and 0.14 at most with a cutoff of 600 eV and exact projectors (6 holes, in r²SCAN). At the top of a tall species the holes' distance moved one by 0.11 eV. No thicker slab of a metal was tested. No shift of a surface species from a free molecule was checked against measurements, and such a one also has the error of the face's vacuum level. The lines are for this coverage, and include the field of the species in the other cells. In three PBEsol tests outside metals, a quarter of the coverage moved a line by 0.14 to 0.37 eV, or 14 to 27% of the species' change to the vacuum level. A line also depends on its structure: bonds 0.02 Å shorter moved one molecule's Hf 4f by 0.22 eV.", "substrate": {"about": "Its own lines are of a hole in a supercell of 64 atoms of the bulk crystal, at the slab's calculated lattice. The scales' crystals have lattices of their own, so even a pure metal's line can differ a little from the one that sets its scale.", "binding_energy_eV": {"Ir 4f7/2": {"r²SCAN": 60.81, "RPBE": 60.81, "PBEsol": 60.81}}, "clean_face's_work_function_eV": {"r²SCAN": 5.71, "RPBE": 5.47, "PBEsol": 5.73}, "work_function_with_the_species_in_r²SCAN_eV": 4.47}, "lines": [{"line": "Si 2p3/2", "atom": "Si1", "which_is": "Si in C6H15O3Si, bonded to 3 O, and to O of the surface", "atoms_like_it_with_itself": 1, "bond_lengths_ang": {"O": [1.63, 1.63, 1.7], "surface O": [1.59]}, "height_over_the_clean_face's_outermost_heavy_atom_ang": 1.8, "binding_energy_eV": {"r²SCAN": 101.37, "RPBE": 101.28, "PBEsol": 101.26}, "shifts": [{"from": "free Si(OEt)4's Si bonded to 4 O", "eV": {"r²SCAN": -0.42, "RPBE": -0.56, "PBEsol": -0.37}, "initial-state_part_in_r²SCAN_eV": 1.49, "final-state_part_in_r²SCAN_eV": -1.91}], "in_r²SCAN": {"bader_charge_without_and_with_the_hole_e": [3.19, 3.38], "species'_gain_of_bader_electrons_with_the_hole": 0.6, "correction_for_the_hole's_images_already_included_eV": -0.08}}, {"line": "O 1s", "atom": "O2", "which_is": "O in C2H5O, bonded to C, and to Ir of the surface", "atoms_like_it_with_itself": 1, "bond_lengths_ang": {"C": [1.4], "surface Ir": [1.96]}, "height_over_the_clean_face's_outermost_heavy_atom_ang": 0.8, "binding_energy_eV": {"r²SCAN": 529.55, "RPBE": 529.64, "PBEsol": 529.85}, "shifts": [{"from": "free Si(OEt)4's O bonded to C and Si", "eV": {"r²SCAN": -2.29, "RPBE": -2.32, "PBEsol": -2.08}, "initial-state_part_in_r²SCAN_eV": 1.51, "final-state_part_in_r²SCAN_eV": -3.8}], "in_r²SCAN": {"bader_charge_without_and_with_the_hole_e": [-0.98, -0.68], "species'_gain_of_bader_electrons_with_the_hole": 0.64, "correction_for_the_hole's_images_already_included_eV": -0.01}}, {"line": "C 1s", "atom": "C3", "which_is": "C in C2H5O, bonded to 2 H, O and C", "atoms_like_it_with_itself": 1, "bond_lengths_ang": {"H": [1.1, 1.11], "O": [1.4], "C": [1.52]}, "height_over_the_clean_face's_outermost_heavy_atom_ang": 1.6, "binding_energy_eV": {"r²SCAN": 284.74, "RPBE": 284.75, "PBEsol": 284.79}, "shifts": [{"from": "free Si(OEt)4's C bonded to 2 H, O and C", "eV": {"r²SCAN": -1.54, "RPBE": -1.66, "PBEsol": -1.47}, "initial-state_part_in_r²SCAN_eV": 1.02, "final-state_part_in_r²SCAN_eV": -2.56}], "in_r²SCAN": {"bader_charge_without_and_with_the_hole_e": [0.54, -0.53], "species'_gain_of_bader_electrons_with_the_hole": 0.52, "correction_for_the_hole's_images_already_included_eV": -0.04}}, {"line": "O 1s", "atom": "O4", "which_is": "O in C6H15O3Si, bonded to C and Si, and to Ir of the surface", "atoms_like_it_with_itself": 1, "bond_lengths_ang": {"C": [1.45], "Si": [1.7], "surface Ir": [2.2]}, "height_over_the_clean_face's_outermost_heavy_atom_ang": 1.0, "binding_energy_eV": {"r²SCAN": 531.84, "RPBE": 531.81, "PBEsol": 531.97}, "shifts": [{"from": "free Si(OEt)4's O bonded to C and Si", "eV": {"r²SCAN": 0.0, "RPBE": -0.15, "PBEsol": 0.04}, "initial-state_part_in_r²SCAN_eV": 2.63, "final-state_part_in_r²SCAN_eV": -2.63}], "in_r²SCAN": {"bader_charge_without_and_with_the_hole_e": [-1.3, -0.8], "species'_gain_of_bader_electrons_with_the_hole": 0.48, "correction_for_the_hole's_images_already_included_eV": -0.03}}, {"line": "O 1s", "atom": "O5", "which_is": "O in C6H15O3Si, bonded to C and Si", "atoms_like_it_with_itself": 2, "bond_lengths_ang": {"C": [1.42], "Si": [1.63]}, "height_over_the_clean_face's_outermost_heavy_atom_ang": 2.6, "binding_energy_eV": {"r²SCAN": 531.38, "RPBE": 531.32, "PBEsol": 531.48}, "shifts": [{"from": "free Si(OEt)4's O bonded to C and Si", "eV": {"r²SCAN": -0.47, "RPBE": -0.64, "PBEsol": -0.45}, "initial-state_part_in_r²SCAN_eV": 1.17, "final-state_part_in_r²SCAN_eV": -1.64}], "in_r²SCAN": {"bader_charge_without_and_with_the_hole_e": [-1.39, -0.79], "species'_gain_of_bader_electrons_with_the_hole": 0.41, "range_of_the_like_atoms'_initial-state_shifts_from_this_one_eV": [0.0, 0.05], "correction_for_the_hole's_images_already_included_eV": -0.13}}, {"line": "C 1s", "atom": "C6", "which_is": "C in C6H15O3Si, bonded to 3 H and C", "atoms_like_it_with_itself": 1, "bond_lengths_ang": {"H": [1.09, 1.09, 1.09], "C": [1.51]}, "height_over_the_clean_face's_outermost_heavy_atom_ang": 2.7, "binding_energy_eV": {"r²SCAN": 284.16, "RPBE": 284.2, "PBEsol": 284.17}, "shifts": [{"from": "free Si(OEt)4's C bonded to 3 H and C", "eV": {"r²SCAN": -0.56, "RPBE": -0.71, "PBEsol": -0.54}, "initial-state_part_in_r²SCAN_eV": 0.93, "final-state_part_in_r²SCAN_eV": -1.49}], "in_r²SCAN": {"bader_charge_without_and_with_the_hole_e": [-0.01, -1.12], "species'_gain_of_bader_electrons_with_the_hole": 0.35, "correction_for_the_hole's_images_already_included_eV": -0.17}}, {"line": "C 1s", "atom": "C7", "which_is": "C in C6H15O3Si, bonded to 3 H and C", "atoms_like_it_with_itself": 2, "bond_lengths_ang": {"H": [1.09, 1.09, 1.09], "C": [1.51]}, "height_over_the_clean_face's_outermost_heavy_atom_ang": 5.3, "doubt": "With a hole in every cell the work function is under 2 eV, so the species probably draws too many electrons. In one such test, putting the holes twice as far apart cut those by 30%, and the line by 0.11 eV. The hole draws much of an electron from the slab, although it lies over 4 Å above the surface. That state may be weak in a spectrum, whose main line would then lie higher.", "binding_energy_eV": {"r²SCAN": 285.38, "RPBE": 285.3, "PBEsol": 285.34}, "shifts": [{"from": "free Si(OEt)4's C bonded to 3 H and C", "eV": {"r²SCAN": 0.67, "RPBE": 0.39, "PBEsol": 0.64}, "initial-state_part_in_r²SCAN_eV": 1.28, "final-state_part_in_r²SCAN_eV": -0.61}], "in_r²SCAN": {"bader_charge_without_and_with_the_hole_e": [-0.02, -1.16], "species'_gain_of_bader_electrons_with_the_hole": 0.6, "range_of_the_like_atoms'_initial-state_shifts_from_this_one_eV": [0.0, 0.15], "correction_for_the_hole's_images_already_included_eV": -0.3}}, {"line": "C 1s", "atom": "C8", "which_is": "C in C6H15O3Si, bonded to 2 H, O and C", "atoms_like_it_with_itself": 2, "bond_lengths_ang": {"H": [1.1, 1.1], "O": [1.42], "C": [1.51]}, "height_over_the_clean_face's_outermost_heavy_atom_ang": 2.3, "binding_energy_eV": {"r²SCAN": 285.63, "RPBE": 285.58, "PBEsol": 285.59}, "shifts": [{"from": "free Si(OEt)4's C bonded to 2 H, O and C", "eV": {"r²SCAN": -0.66, "RPBE": -0.83, "PBEsol": -0.66}, "initial-state_part_in_r²SCAN_eV": 1.14, "final-state_part_in_r²SCAN_eV": -1.8}], "in_r²SCAN": {"bader_charge_without_and_with_the_hole_e": [0.5, -0.56], "species'_gain_of_bader_electrons_with_the_hole": 0.39, "range_of_the_like_atoms'_initial-state_shifts_from_this_one_eV": [0.0, 0.15], "correction_for_the_hole's_images_already_included_eV": -0.11}}, {"line": "C 1s", "atom": "C9", "which_is": "C in C6H15O3Si, bonded to 2 H, O and C", "atoms_like_it_with_itself": 1, "bond_lengths_ang": {"H": [1.09, 1.1], "O": [1.45], "C": [1.51]}, "height_over_the_clean_face's_outermost_heavy_atom_ang": 1.8, "binding_energy_eV": {"r²SCAN": 285.79, "RPBE": 285.73, "PBEsol": 285.74}, "shifts": [{"from": "free Si(OEt)4's C bonded to 2 H, O and C", "eV": {"r²SCAN": -0.49, "RPBE": -0.68, "PBEsol": -0.52}, "initial-state_part_in_r²SCAN_eV": 1.78, "final-state_part_in_r²SCAN_eV": -2.27}], "in_r²SCAN": {"bader_charge_without_and_with_the_hole_e": [0.46, -0.59], "species'_gain_of_bader_electrons_with_the_hole": 0.47, "correction_for_the_hole's_images_already_included_eV": -0.05}}, {"line": "C 1s", "atom": "C10", "which_is": "C in C2H5O, bonded to 3 H and C", "atoms_like_it_with_itself": 1, "bond_lengths_ang": {"H": [1.09, 1.09, 1.09], "C": [1.52]}, "height_over_the_clean_face's_outermost_heavy_atom_ang": 2.2, "binding_energy_eV": {"r²SCAN": 283.56, "RPBE": 283.62, "PBEsol": 283.61}, "shifts": [{"from": "free Si(OEt)4's C bonded to 3 H and C", "eV": {"r²SCAN": -1.15, "RPBE": -1.28, "PBEsol": -1.1}, "initial-state_part_in_r²SCAN_eV": 0.9, "final-state_part_in_r²SCAN_eV": -2.05}], "in_r²SCAN": {"bader_charge_without_and_with_the_hole_e": [0.0, -1.11], "species'_gain_of_bader_electrons_with_the_hole": 0.44, "correction_for_the_hole's_images_already_included_eV": -0.09}}, {"line": "Ir 4f7/2", "atom": "Ir11", "which_is": "surface Ir bonded to 9 Ir, and to O of the species", "atoms_like_it_with_itself": 2, "bond_lengths_ang": {"Ir": "2.66 to 2.79", "species O": [2.2]}, "height_over_the_clean_face's_outermost_heavy_atom_ang": -1.2, "binding_energy_eV": {"r²SCAN": 60.69, "RPBE": 60.68, "PBEsol": 60.69}, "shifts": [{"from": "the substrate's own line", "eV": {"r²SCAN": -0.11, "RPBE": -0.13, "PBEsol": -0.12}, "initial-state_part_in_r²SCAN_eV": -0.14, "final-state_part_in_r²SCAN_eV": 0.03}], "in_r²SCAN": {"bader_charge_without_and_with_the_hole_e": [0.17, 0.0], "range_of_the_like_atoms'_initial-state_shifts_from_this_one_eV": [0.0, 0.32], "correction_for_the_hole's_images_already_included_eV": 0.0}}, {"line": "O 1s", "atom": "O12", "which_is": "surface O bonded to Ir, and to Si of the species", "atoms_like_it_with_itself": 1, "bond_lengths_ang": {"Ir": [1.99], "species Si": [1.59]}, "height_over_the_clean_face's_outermost_heavy_atom_ang": 0.8, "binding_energy_eV": {"r²SCAN": 529.44, "RPBE": 529.5, "PBEsol": 529.7}, "in_r²SCAN": {"bader_charge_without_and_with_the_hole_e": [-1.3, -0.82], "correction_for_the_hole's_images_already_included_eV": -0.02}}], "agreement_of_the_functionals": {"shifts_whose_sign_they_agree_on": 10, "shifts_whose_sign_they_disagree_on": 0, "other_shifts_within_0.1_eV_of_zero_in_one_or_more": 1, "their_mean_span": "0.18 eV, or 24% of the shifts' mean size"}, "clean_face's_top_atoms'_binding_energies_in_r²SCAN_eV": ["O bonded to 3 Ir, 0.0 Å deep: 530.22", "Ir bonded to O and 9 Ir, 1.2 Å deep: 60.71", "Ir bonded to 9 Ir, 1.3 Å deep: 60.08", "Ir bonded to 12 Ir, 3.4 Å deep: 60.88"], "structure": {"about": "In Å, with z along the outward normal. The atoms with lines are numbered, and the rest of the species and the slab's nearest atoms follow.", "cell_ang": [[10.844, 0.0, 0.0], [-5.422, 9.391, 0.0], [0.0, 0.0, 25.0]], "atoms": ["Si1 0.00 0.00 0.00", "O2 0.13 2.67 -1.06", "C3 0.20 3.80 -0.23", "O4 1.46 0.22 -0.84", "O5 0.12 -1.44 0.75", "C6 0.15 -3.85 0.86", "C7 -0.11 2.00 3.42", "C8 0.90 -2.60 0.47", "C9 2.70 0.28 -0.08", "C10 -1.15 4.13 0.38", "Ir11 1.49 0.27 -3.04", "O12 -1.20 0.17 -1.04", "H -0.78 -3.92 0.30", "H -0.08 -3.84 1.93", "H 0.76 -4.73 0.64", "H 1.17 -2.63 -0.59", "H 1.84 -2.53 1.04", "C 3.03 1.68 0.36", "H 4.04 1.69 0.79", "H 3.04 2.36 -0.50", "H 2.32 2.05 1.09", "H 3.48 -0.14 -0.73", "H 2.59 -0.40 0.77", "H -1.88 4.39 -0.40", "H -1.52 3.26 0.92", "H -1.06 4.98 1.06", "H 0.62 4.67 -0.78", "H 0.91 3.56 0.57", "C 0.15 0.76 2.60", "O -0.12 1.06 1.23", "H -1.15 2.31 3.33", "H 0.10 1.81 4.47", "H 0.52 2.83 3.09", "H 1.20 0.44 2.71", "H -0.48 -0.07 2.92", "Ir 0.10 2.70 -3.02", "Ir -1.24 0.28 -3.02", "O 4.13 6.57 -1.80", "Ir 1.46 4.98 -3.10", "Ir 4.15 0.31 -3.10", "Ir 2.85 2.66 -3.11", "O -1.25 6.58 -1.76", "Ir 2.78 -2.06 -3.05", "Ir 1.45 -1.27 -5.23", "Ir 0.09 1.07 -5.20", "Ir 2.80 1.07 -5.26", "Ir 0.14 -2.09 -3.07", "Ir 4.14 -4.40 -3.07", "Ir 1.45 -4.41 -3.10", "Ir 2.81 -6.71 -3.04", "Ir 2.73 7.36 -3.02", "O 1.44 11.23 -1.78", "Ir 4.18 4.95 -3.03", "Ir 1.44 9.63 -3.02", "Ir 5.48 2.67 -3.02", "Ir 0.14 7.37 -3.02"]}, "run_times": ["the ground state of a slab in VASP, in PBEsol and then RPBE and then r²SCAN (101 atoms): 2,485 s on 16 vCPUs (Intel Xeon).", "a core hole of a slab in VASP, in PBEsol and then RPBE and then r²SCAN, 12 runs (101 atoms): 2,186 to 4,727 s each on 16 vCPUs (AMD EPYC, Intel Xeon)."]}